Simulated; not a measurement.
{"formula": "Ba3Sb2(PO4)4", "space_group": "C2/c", "property": "refractive index and optical absorption", "method": {"name": "r²SCAN by independent particles, moved to HSE06's gap, without excitons, local fields, phonons or spin–orbit coupling", "program": "dft", "known_error": "In our tests on 54 crystals with direct gaps over 1.2 eV, it missed the refractive index measured below the gap by 3% on average, while Abbe numbers were about a quarter too high, and absorption near the edge was often only half the measured."}, "notes": ["If p, d or f levels of Sb form a band edge, spin–orbit coupling mixes them, which can brighten a weak or forbidden transition, though not one that parity forbids, and can shrink the spread between polarisations.", "The remaining notes are on the crystal's structure and ground state.", "The gap in r²SCAN is typically 20 to 30% too narrow, by our tests."], "structure": {"cell": {"a": 20.6, "b": 8.521, "c": 8.96, "beta": 108.05}, "sites": [["Ba", "4e", 0, 0.039, 0.25], ["Ba", "8f", 0.2163, 0.0669, 0.7736], ["Sb", "8f", 0.0853, 0.4603, 0.6968], ["P", "8f", 0.1171, 0.2065, 0.0091], ["P", "8f", 0.144, 0.3073, 0.4483], ["O", "8f", 0.0667, 0.3076, 0.3778], ["O", "8f", 0.08, 0.0707, 0.0585], ["O", "8f", 0.0856, 0.3669, 0.0397], ["O", "8f", 0.1028, 0.2034, 0.8282], ["O", "8f", 0.163, 0.3615, 0.6255], ["O", "8f", 0.169, 0.4443, 0.359], ["O", "8f", 0.1807, 0.1559, 0.446], ["O", "8f", 0.1938, 0.2018, 0.0918]], "relaxed_in": "r²SCAN", "starting_structure": "a calculated one from the Open Quantum Materials Database"}, "values": {"refractive_index_at_long_wavelengths": 1.77, "electronic_permittivity": 3.12, "refractive_index_at_589_nm": 1.79, "refractive_index_at_589_nm_by_polarisation": {"nearly perpendicular to the bc plane": 1.76, "at 7° from c": 1.8, "along b": 1.81}, "birefringence_at_long_wavelengths": 0.047, "birefringence_at_589_nm": 0.052, "abbe_number": 45, "onset_of_direct_absorption_at_1_per_μm_eV": 5.56, "onset_above_band_gap_eV": 0.09, "onset_of_direct_absorption_at_10_per_μm_eV": 5.76, "direct_absorption_at_589_nm_per_μm": 0, "efficiency_of_an_ideal_solar_cell_0.5_μm_thick_by_direct_absorption_percent": 0.0}, "ground_state": {"method": "r²SCAN", "program": "dft", "energy_above_hull_meV_per_atom": 0, "magnetic_order": "none"}, "notes_on_the_results": {"notes": ["Every transition is moved up by 0.89 eV, which makes the least direct gap 5.52 eV, as in HSE06. The band gap in HSE06 is 5.47 eV, and without phonons nothing is absorbed between the two.", "The transition across r²SCAN's least direct gap, at Γ, is weak: its Kane energy 2|p|²/m is 0.11 eV, as a mean over polarisations. The first transition at that point whose mean Kane energy is 1 eV or more lies 0.45 eV higher.", "Some polarisation reaches 1 per μm at 5.52 eV, and at 5.77 eV all of them do, a spread of 0.25 eV. The first polarisation lies along b and the last nearly perpendicular to the bc plane, 90° apart.", "Up to 13 eV, the mean ε₂, smoothed by 0.1 eV, has peaks of 1.1 at 5.9 eV, 3.0 at 7.4 eV, 2.5 at 8.3 eV and 3.1 at 12.2 eV.", "Spin–orbit coupling, which is left out, narrows the band gap by 0.06 eV, but hardly changes the least direct one.", "The onsets share the error of HSE06's gap. In our tests on crystals other than halides to which it gave 4 to 6 eV, HSE06 missed 14 measured band gaps by 0.4 eV on average, nearly always too narrow, and 28 edges of absorption by as much, either way."]}, "run_times": {"this_property": ["HSE06 single point with band energies (50 atoms, 9 k-points, bands at 6 k-points): 53 s on 16 vCPUs (Intel Xeon).", "r²SCAN single point with independent-particle optics (50 atoms, 30 k-points, 362 bands, k·p interpolation between the k-points): 49 s on 16 vCPUs (AMD EPYC).", "r²SCAN single point with independent-particle optics (50 atoms, 30 k-points, 1 k-point for the optics, 127 empty bands): 35 s on 16 vCPUs (AMD EPYC).", "Together these used 37 vCPU-minutes."]}}